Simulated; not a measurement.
{"formula": "Sn2Se3", "space_group": "Cc", "property": "electric field gradients and quadrupole couplings", "method": {"name": "r²SCAN+rVV10", "program": "dft", "known_error": "In our tests on 74 crystals, 83 quadrupole couplings of various elements lay typically 10% from the measured ones, and within 25% four times in five, though small ones can be far off."}, "notes": ["The gradients are for atoms at rest. Vzz is the tensor's principal value of largest size. A site's number counts its element's sites in the structure's order.", "Spin–orbit coupling is left out, which can move the gradients at and beside Sn. In our tests it moved some heavy elements' by next to nothing, and Bi's in Bi₂Se₃ by over half."], "caution": "Some of these results are doubtful; see the notes after them.", "structure": {"cell": {"a": 7.403, "b": 11.438, "c": 7.873, "beta": 109.79}, "sites": [["Sn", "4a", 0, 0.0203, 0], ["Sn", "4a", 0.0562, 0.3924, 0.0997], ["Se", "4a", 0.2369, -0.026, 0.3203], ["Se", "4a", 0.2689, 0.3539, 0.8898], ["Se", "4a", 0.3139, 0.2902, 0.4459]], "relaxed_in": "r²SCAN+rVV10", "starting_structure": "a calculated one from the Alexandria database"}, "values": {"sites": {"Sn1": {"Vzz_1e21_V_per_m2": 7.58, "asymmetry": 0.81}, "Sn2": {"Vzz_1e21_V_per_m2": -15.5, "asymmetry": 0.72}, "Se1": {"Vzz_1e21_V_per_m2": -34.6, "asymmetry": 0.29, "Vzz_axis": "at 88° to its shortest bond (to Sn)"}, "Se2": {"Vzz_1e21_V_per_m2": -30.1, "asymmetry": 0.91, "Vzz_axis": "at 90° to its shortest bond (to Sn)"}, "Se3": {"Vzz_1e21_V_per_m2": -32.1, "asymmetry": 0.62, "Vzz_axis": "at 88° to its shortest bond (to Sn)"}}}, "ground_state": {"method": "r²SCAN+rVV10", "program": "dft", "energy_above_hull_meV_per_atom": 125, "magnetic_order": "none"}, "notes_on_the_results": {"notes": ["By Löwdin's projections, Se1's p orbital along the axis of Vzz holds 1.76 electrons, and the two across it 1.34 each on average; Se2's p orbital along the axis of Vzz holds 1.76 electrons, and the two across it 1.36 each on average; Se3's p orbital along the axis of Vzz holds 1.77 electrons, and the two across it 1.36 each on average. These counts move charge from anions to cations, so they compare only between sites with like neighbours, and to about 0.03 electron. In our tests such counts followed large changes of a gradient, but not always those of about 10%.", "Where the asymmetry is near 1, Vzz's sign and axis say little.", "The remaining notes are on the crystal's structure and ground state.", "The crystal's relaxation moved far from the starting structure.", "The crystal's strongest bonds, judged by their lengths, formed chains before its relaxation, and now form a three-dimensional network.", "Another structure of this formula, one built by analogy with a form of Sn₂S₃, in space group Pnma, lies 119 meV per atom below the crystal.", "At its size, the gap in r²SCAN+rVV10 is typically 20 to 40% too narrow, by our tests, and can be under half the real one."]}, "run_times": {"this_property": ["r²SCAN+rVV10 single point with electric field gradients (10 atoms, 135 k-points): 16 s on 16 vCPUs (AMD EPYC).", "r²SCAN+rVV10 single point (10 atoms, 135 k-points): 22 s on 16 vCPUs (AMD EPYC).", "Together these used 10 vCPU-minutes."]}}